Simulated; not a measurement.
{"formula": "Ta2PtSe4S2", "space_group": "C2/m", "property": "orbital make-up of the electronic states", "method": {"name": "r²SCAN+rVV10, with Löwdin's projections of the states", "program": "our DFT code", "known_error": "In our tests on 61 crystals, our DFT code and VASP agreed within 0.05 eV on a centre and 1 point on a share nine times in ten, but another choice of orbitals often changes a share by 10 to 60% of itself, and typically moves a centre by 0.1 eV, or by 0.3 for an early metal's d and 0.7 for a metal's p."}, "notes": ["Our DFT code projects the states on free atoms' orbitals, made orthogonal by Löwdin's method, and our own script averages over energy, so counts and shares are approximate.", "A shell's centre is the mean energy of the middle 80% of its filled states, over all its element's atoms, and its marks are the means around their 10% and 90% points. Its count includes its share of the bonds, so a formally empty shell has one too.", "Energies are from the Fermi level, and states are counted down to −12 eV, or −17 for Ta 5d, Se 4p and S 3p. A shell may have gaps between its marks, so its centre is a mean and needn't be a level. Weight in a distant band can pull a mark far out, and the centre too.", "Densities of states are of both spins, and are converged to about 5%, except beside narrow peaks and in dips. Those at the Fermi level are averaged over about 0.1 eV, so beside a steep edge they take in its tail.", "The rest of the states lies in shells that aren't named, such as most elements' outer s, or in no orbital, as between the atoms. Most metals' empty p shells aren't projected on, so their neighbours' counts and shares take in part of that weight.", "These states are calculated without spin–orbit coupling, which would split Pt 5d, Se 4p and Ta 5d."], "structure": {"cell": {"a": 12.41, "b": 3.339, "c": 10.179, "beta": 115.07}, "sites": [["Pt", "2a", 0, 0, 0], ["Ta", "4i", 0.3242, 0, 0.7145], ["Se", "4i", 0.0021, 0, 0.2427], ["Se", "4i", 0.3391, 0, 0.4536], ["S", "4i", 0.2065, 0, 0.1249]], "relaxed_in": "r²SCAN+rVV10", "starting_structure": "a calculated one from the Open Quantum Materials Database"}, "values": {"filled_shells": {"Pt 5d": {"electrons_per_atom": 8.6, "centre_eV": -3.51, "lower_mark_eV": -5.9, "upper_mark_eV": -1.5}, "Ta 5d": {"electrons_per_atom": 3.8, "centre_eV": null, "lower_mark_eV": null, "upper_mark_eV": -1.3}, "Se 4p": {"electrons_per_atom": 4.3, "centre_eV": -3.35, "lower_mark_eV": -5.9, "upper_mark_eV": -1.2}, "S 3p": {"electrons_per_atom": 4.4, "centre_eV": -3.89, "lower_mark_eV": -6.3, "upper_mark_eV": -1.5}}, "states_at_the_fermi_level_per_eV_per_atom": 0.13, "mean_states_per_eV_per_atom_in_ranges_from_the_fermi_level": {"−1.5 to 0 eV": 0.41, "−0.3 to 0 eV": 0.13, "0 to 0.3 eV": 0.11, "0 to 1.5 eV": 0.23}, "shares_at_the_fermi_level_percent": {"Ta 5d": 55, "Se 4p": 20, "Pt 5d": 8, "S 3p": 7, "the rest": 11}, "states_at_the_fermi_level_per_eV_per_atom_of_its_element": {"Pt 5d": 0.088, "Ta 5d": 0.32, "Se 4p": 0.058, "S 3p": 0.039}}, "ground_state": {"method": "r²SCAN+rVV10", "program": "our DFT code", "energy_above_hull_meV_per_atom": 13, "magnetic_order": "none"}, "notes_on_the_results": {"notes": ["Part of Ta 5d lies far down, among the s bands, which pull its lower mark down to −10.2 eV, and can pull its centre too, which comes out at −3.74 eV, so neither is given as a value.", "Within 1.5 eV of the Fermi level the density of states, per eV and atom and averaged over about 0.1 eV, is highest (1.06) at −1.45 eV. Within 1.5 eV of the Fermi level it is lowest (0.097) at +0.25 eV."]}, "run_times": {"this_property": ["Our DFT code, r²SCAN+rVV10 single point with density of states (9 atoms, 11×11×11 k-mesh, 21×21×21 k-mesh for the density of states): 2.6 min on 16 vCPUs (AMD EPYC)."]}}